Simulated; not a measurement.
{"material": "MgIr₂ on ZnTe(110)", "family": "metallic compounds on III–V and II–VI semiconductors", "design": {"semiconductor": "ZnTe", "face": "(110)", "contact": "MgIr2"}, "name": "MgIr₂ on ZnTe(110)", "semiconductor": "ZnTe", "semiconductor_face": "(110)", "contact": "MgIr2", "contact_structure": "relaxed from COD 7222586", "contact_space_group": "P6_3/mmc", "spin": "none, so any magnetic order is left out", "terminating_element": null, "segregated_element": null, "method": "Periodic cells of alternating semiconductor and contact, each with two interfaces and its own orientation of the contact, which takes the strain. The learned potential PET-MAD chose each cell's endings and arrangement. Our DFT code then relaxed all but the semiconductor's middle in r²SCAN (PAW, 480 eV). A barrier joins r²SCAN's Fermi level to the bulk's HSE06 band edges through the electrostatic potential in that middle, with spin–orbit coupling in the valence edge. It and the interface energy are means of the cell's two interfaces. The interface energy is against the bulk semiconductor and the strained contact, whose strain energy is the learned potential's, at the chemical potentials given, which are in the middle of any range that is left free, and against the pure element for any added atoms. That with no reservoir has each cell at the potentials that favour it least, of those that the two crystals allow. A relaxation has settled once its forces are under 0.12 eV/Å and the next step promises under 0.03 eV, or once they are under 0.35 eV/Å and two steps have gained under 0.03 eV.", "check_against_measurements": {"summary": "This method failed its comparison with measurements on such contacts. Against 47 published barriers of cleanly laid contacts on III–V crystals, nearly all pure metals and two on an antimony-covered face, it was 0.30 eV off (root mean square), and 0.19 eV too low on average. The difference between two contacts on one crystal was 0.22 eV off, which is worse than the 0.17 eV of predicting none, though the difference between two semiconductors under one metal did beat that. These compounds, the ordered alloys and interface energies are unchecked. So these values are this method's, and aren't known to be a real contact's.", "properties": {}}, "notes": ["every interface is clean and at 0 K; the search lets the outer 3 to 4 Å of each crystal mix, which for a reactive metal can take up most or all of the contact, as that may be only 11 Å thick", "the search is short and can miss the lowest arrangement, and the barriers have no image lowering or band bending", "the k-mesh is shifted to leave out the zone's centre, so states at a band's very edge aren't sampled; a negative barrier means that the Fermi level lies in the band, and its size is rough", "VASP supplied the band edges' small steps from the k-mesh to the true extrema, and the spin–orbit shift", "the comparison with measurements above has no II–VI crystal; in a separate one, electron barriers on ZnS, ZnTe and CdTe were nearly 0.4 eV too low"], "caution": "Some of these results are doubtful; see the notes after them.", "electron_barrier_eV": 0.88, "hole_barrier_eV": 1.07, "hse06_band_gap_eV": 1.96, "interface_energy_J_per_m2": 0.38, "interface_energy_with_no_reservoir_J_per_m2": 0.76, "values_are": "means over the cells", "cells_without_a_result": 0, "barrier_standard_error_eV": 0.15, "barrier_standard_error_is": "from the difference between a cell's two interfaces", "chemical_potentials_against_the_elements_eV": {"Zn": -0.57, "Te": -0.57, "Mg": -0.48, "Ir": -0.24}, "cells": [{"contact_face": "(0001)", "contact_strains_percent": [-3.3, -5.3], "area_angstrom2": 105.8, "formula": "Ir63Mg41Te48Zn47", "electron_barrier_eV": 0.88, "hole_barrier_eV": 1.07, "interface_energy_J_per_m2": 0.38, "rough_electron_barriers_at_the_semiconductors_upper_and_lower_faces_from_the_field_in_its_middle_eV": [1.04, 0.73], "k_mesh": [4, 2, 1], "largest_force_eV_per_angstrom": 0.11, "relaxation_settled": true, "thickest_mixed_layer_angstrom": 2.1, "contact_atoms": 104, "contact_atoms_over_3.6_angstrom_from_the_semiconductors": 72, "structure_from_the_learned_potential": {"lattice_angstrom": [[-8.647, 0.0, 0.0], [-4.324, -12.229, 0.0], [2.034, -5.147, 41.445]], "species": ["Ir", "Ir", "Ir", "Ir", "Ir", "Ir", "Ir", "Ir", "Ir", "Ir", "Ir", "Ir", "Ir", "Ir", "Mg", "Mg", "Mg", "Mg", "Mg", "Zn", "Ir", "Ir", "Ir", "Ir", "Ir", "Mg", "Mg", "Mg", "Mg", "Mg", "Mg", "Te", "Zn", "Zn", "Zn", "Te", "Te", "Te", "Te", "Te", "Te", "Te", "Zn", "Zn", "Zn", "Zn", "Zn", "Te", "Te", "Te", "Te", "Zn", "Zn", "Zn", "Te", "Te", "Te", "Te", "Zn", "Zn", "Zn", "Zn", "Te", "Te", "Te", "Te", "Zn", "Zn", "Zn", "Zn", "Te", "Te", "Te", "Te", "Zn", "Zn", "Zn", "Zn", "Te", "Te", "Te", "Te", "Zn", "Zn", "Zn", "Zn", "Te", "Te", "Te", "Te", "Zn", "Zn", "Zn", "Zn", "Te", "Te", "Te", "Te", "Zn", "Zn", "Zn", "Zn", "Zn", "Zn", "Zn", "Te", "Te", "Te", "Te", "Zn", "Zn", "Te", "Te", "Zn", "Zn", "Zn", "Te", "Te", "Te", "Te", "Zn", "Zn", "Zn", "Te", "Te", "Mg", "Mg", "Mg", "Mg", "Mg", "Ir", "Ir", "Ir", "Ir", "Ir", "Mg", "Mg", "Mg", "Mg", "Mg", "Ir", "Ir", "Ir", "Ir", "Ir", "Ir", "Ir", "Ir", "Ir", "Ir", "Ir", "Ir", "Ir", "Ir", "Mg", "Mg", "Mg", "Mg", "Mg", "Ir", "Ir", "Ir", "Ir", "Ir", "Mg", "Mg", "Mg", "Mg", "Mg", "Ir", "Ir", "Ir", "Ir", "Ir", "Ir", "Ir", "Ir", "Ir", "Ir", "Ir", "Ir", "Ir", "Ir", "Ir", "Mg", "Mg", "Mg", "Mg", "Mg", "Ir", "Ir", "Ir", "Ir", "Ir", "Mg", "Mg", "Mg", "Mg", "Mg"], "cartesian_positions_angstrom": [[-3.542, -6.376, -16.722], [-8.071, -8.565, -16.587], [-5.57, -7.746, -16.606], [-3.341, -1.329, -16.407], [-7.891, -0.986, -16.451], [-7.939, -3.547, -16.469], [-10.2, -9.808, -16.456], [-7.667, -6.035, -16.535], [-5.554, -11.806, -16.434], [-9.955, -4.994, -16.444], [-5.635, -2.396, -16.356], [-3.627, -3.833, -16.46], [-8.063, -11.044, -16.213], [-4.067, -9.775, -16.306], [-1.342, -2.462, -15.076], [-5.65, -5.039, -15.11], [-9.975, -7.355, -14.977], [-5.678, -0.084, -14.851], [-6.071, -9.715, -14.606], [-4.088, -7.666, -14.447], [-2.993, -5.269, -14.353], [-7.125, -7.321, -14.351], [-7.309, -2.235, -14.197], [-2.82, -0.228, -14.121], [-11.327, -9.77, -14.149], [-4.258, -11.974, -14.066], [-8.51, -4.904, -13.908], [-4.206, -2.649, -13.851], [-8.67, -9.721, -13.773], [-5.044, -6.337, -12.447], [-1.389, -1.695, -12.276], [-6.377, -3.838, -12.119], [-7.961, -7.261, -12.136], [-7.218, -1.007, -12.037], [-4.18, -0.241, -12.043], [-6.144, -10.877, -11.952], [-2.02, -4.57, -11.961], [-10.643, -10.695, -11.776], [-4.402, -7.592, -9.905], [-8.67, -1.524, -9.682], [-4.278, -1.452, -9.671], [-8.651, -7.696, -9.701], [-6.477, -9.21, -9.683], [-2.24, -3.13, -9.66], [-10.892, -9.112, -9.668], [-6.46, -2.964, -9.611], [-4.345, -6.19, -7.611], [-6.46, -4.6, -7.584], [-2.177, -4.652, -7.558], [-10.83, -10.686, -7.564], [-6.479, -10.702, -7.548], [-8.617, -6.099, -7.539], [-4.334, -12.197, -7.511], [-8.644, -12.18, -7.498], [-8.647, -7.643, -5.405], [-4.324, -7.643, -5.405], [-4.324, -1.529, -5.405], [-8.647, -1.529, -5.405], [-6.486, -3.057, -5.405], [-2.162, -3.057, -5.405], [-6.486, -9.172, -5.405], [-10.809, -9.172, -5.405], [-6.486, -4.586, -3.243], [-2.162, -4.586, -3.243], [-6.486, -10.701, -3.243], [-10.809, -10.701, -3.243], [-8.647, -12.229, -3.243], [-4.324, -12.229, -3.243], [-4.324, -6.115, -3.243], [-8.647, -6.115, -3.243], [-4.324, -1.529, -1.081], [-8.647, -1.529, -1.081], [-4.324, -7.643, -1.081], [-8.647, -7.643, -1.081], [-6.486, -9.172, -1.081], [-10.809, -9.172, -1.081], [-2.162, -3.057, -1.081], [-6.486, -3.057, -1.081], [-6.486, -10.701, 1.081], [-10.809, -10.701, 1.081], [-2.162, -4.586, 1.081], [-6.486, -4.586, 1.081], [-4.324, -6.115, 1.081], [-8.647, -6.115, 1.081], [-4.324, -12.229, 1.081], [-8.647, -12.229, 1.081], [-4.324, -7.643, 3.243], [-8.647, -7.643, 3.243], [-8.647, -1.529, 3.243], [-4.324, -1.529, 3.243], [-2.162, -3.057, 3.243], [-6.486, -3.057, 3.243], [-10.809, -9.172, 3.243], [-6.486, -9.172, 3.243], [-2.162, -4.586, 5.405], [-6.486, -4.586, 5.405], [-10.809, -10.701, 5.405], [-6.486, -10.701, 5.405], [-4.324, -12.229, 5.405], [-8.647, -12.229, 5.405], [-8.647, -6.115, 5.405], [-4.324, -6.115, 5.405], [-2.134, -3.03, 7.509], [-10.831, -9.106, 7.512], [-6.465, -3.047, 7.546], [-4.37, -7.65, 7.559], [-4.299, -1.551, 7.558], [-8.646, -1.538, 7.554], [-8.618, -7.656, 7.583], [-6.493, -9.254, 7.64], [-8.621, -12.102, 9.556], [-10.901, -10.808, 9.532], [-2.172, -4.635, 9.62], [-8.551, -5.997, 9.608], [-4.546, -12.169, 9.636], [-4.303, -6.212, 9.778], [-6.373, -4.495, 9.779], [-6.581, -10.567, 9.952], [-4.242, -8.037, 11.729], [-8.854, -1.526, 11.797], [-9.8, -4.311, 11.965], [-10.734, -9.975, 11.97], [-6.425, -3.028, 12.038], [-8.45, -7.008, 12.191], [-4.382, -0.682, 12.331], [-6.722, -10.349, 13.55], [-6.602, -5.304, 13.786], [-10.923, -7.749, 13.711], [-6.781, -0.481, 13.777], [-2.35, -2.834, 13.844], [-9.584, -10.589, 14.043], [-5.208, -2.763, 14.17], [-0.78, -0.432, 14.156], [-9.545, -5.339, 14.16], [-5.261, -7.73, 14.125], [-3.901, -10.245, 14.66], [-8.078, -2.948, 14.825], [-3.773, -5.307, 14.802], [-8.138, -7.882, 14.865], [-3.622, -0.503, 15.001], [-5.998, -3.935, 16.302], [-10.428, -9.381, 16.113], [-6.178, -9.022, 16.205], [-1.336, -1.776, 16.342], [-3.8, -7.931, 16.246], [-10.2, -6.874, 16.29], [-8.191, -10.462, 16.301], [-8.055, -5.352, 16.402], [-1.699, -4.262, 16.362], [-7.875, -0.253, 16.343], [-3.648, -2.828, 16.398], [-5.916, -11.458, 16.334], [-5.769, -1.337, 16.46], [-5.86, -6.436, 16.349], [-3.79, -10.207, 17.899], [-8.083, -7.8, 17.826], [-3.773, -5.336, 17.88], [-8.023, -2.861, 17.932], [-3.655, -0.447, 18.008], [-0.819, -0.384, 18.477], [-9.623, -10.339, 18.36], [-5.22, -7.83, 18.417], [-9.581, -5.435, 18.492], [-5.131, -2.849, 18.525], [-6.591, -10.163, 19.018], [-10.986, -7.777, 18.982], [-6.641, -5.303, 19.024], [-2.288, -2.887, 19.076], [-6.599, -0.396, 19.083], [-4.369, -11.315, 20.514], [-8.735, -8.851, 20.202], [-4.447, -6.433, 20.346], [-8.776, -4.07, 20.44], [-4.437, -1.548, 20.614], [-10.914, -10.068, 20.714], [-6.617, -7.677, 20.751], [-2.323, -5.297, 20.823], [-6.649, -2.857, 20.626], [-2.291, -0.325, 20.621], [-4.384, -8.888, 20.841], [-8.742, -6.52, 20.941], [-4.421, -4.056, 20.87], [-8.768, -1.64, 20.693], [-8.703, -11.329, 20.66], [-6.555, -10.076, 22.252], [-10.902, -7.658, 22.343], [-6.596, -5.175, 22.29], [-2.336, -2.759, 22.256], [-6.604, -0.351, 22.155], [-0.838, -0.297, 22.756], [-9.396, -10.076, 22.757], [-5.117, -7.526, 22.865], [-9.482, -5.165, 22.939], [-5.177, -2.69, 22.842], [-3.67, -10.078, 23.348], [-8.0, -7.648, 23.412], [-3.678, -5.179, 23.49], [-8.223, -2.76, 23.16], [-3.683, -0.276, 23.308]]}, "structure_relaxed_in_r2scan": {"lattice_angstrom": [[-8.647, 0.0, 0.0], [-4.324, -12.229, 0.0], [2.007, -5.273, 41.429]], "species": ["Ir", "Ir", "Ir", "Ir", "Ir", "Ir", "Ir", "Ir", "Ir", "Ir", "Ir", "Ir", "Ir", "Ir", "Mg", "Mg", "Mg", "Mg", "Mg", "Zn", "Ir", "Ir", "Ir", "Ir", "Ir", "Mg", "Mg", "Mg", "Mg", "Mg", "Mg", "Te", "Zn", "Zn", "Zn", "Te", "Te", "Te", "Te", "Te", "Te", "Te", "Zn", "Zn", "Zn", "Zn", "Zn", "Te", "Te", "Te", "Te", "Zn", "Zn", "Zn", "Te", "Te", "Te", "Te", "Zn", "Zn", "Zn", "Zn", "Te", "Te", "Te", "Te", "Zn", "Zn", "Zn", "Zn", "Te", "Te", "Te", "Te", "Zn", "Zn", "Zn", "Zn", "Te", "Te", "Te", "Te", "Zn", "Zn", "Zn", "Zn", "Te", "Te", "Te", "Te", "Zn", "Zn", "Zn", "Zn", "Te", "Te", "Te", "Te", "Zn", "Zn", "Zn", "Zn", "Zn", "Zn", "Zn", "Te", "Te", "Te", "Te", "Zn", "Zn", "Te", "Te", "Zn", "Zn", "Zn", "Te", "Te", "Te", "Te", "Zn", "Zn", "Zn", "Te", "Te", "Mg", "Mg", "Mg", "Mg", "Mg", "Ir", "Ir", "Ir", "Ir", "Ir", "Mg", "Mg", "Mg", "Mg", "Mg", "Ir", "Ir", "Ir", "Ir", "Ir", "Ir", "Ir", "Ir", "Ir", "Ir", "Ir", "Ir", "Ir", "Ir", "Mg", "Mg", "Mg", "Mg", "Mg", "Ir", "Ir", "Ir", "Ir", "Ir", "Mg", "Mg", "Mg", "Mg", "Mg", "Ir", "Ir", "Ir", "Ir", "Ir", "Ir", "Ir", "Ir", "Ir", "Ir", "Ir", "Ir", "Ir", "Ir", "Ir", "Mg", "Mg", "Mg", "Mg", "Mg", "Ir", "Ir", "Ir", "Ir", "Ir", "Mg", "Mg", "Mg", "Mg", "Mg"], "cartesian_positions_angstrom": [[-3.595, -6.386, -16.7], [-8.125, -8.57, -16.561], [-5.628, -7.71, -16.618], [-3.409, -1.319, -16.392], [-7.931, -0.968, -16.498], [-7.998, -3.549, -16.512], [-10.265, -9.81, -16.388], [-7.721, -6.015, -16.559], [-5.616, -11.843, -16.469], [-10.016, -5.015, -16.367], [-5.683, -2.376, -16.402], [-3.661, -3.816, -16.521], [-8.086, -11.004, -16.172], [-4.095, -9.802, -16.213], [-1.367, -2.436, -15.128], [-5.692, -5.041, -15.147], [-10.02, -7.364, -14.922], [-5.727, -0.076, -14.841], [-6.109, -9.727, -14.593], [-4.128, -7.682, -14.452], [-3.097, -5.269, -14.34], [-7.155, -7.335, -14.36], [-7.386, -2.214, -14.212], [-2.813, -0.249, -14.126], [-11.337, -9.814, -14.061], [-4.274, -11.997, -14.117], [-8.512, -4.877, -13.888], [-4.212, -2.647, -13.854], [-8.679, -9.704, -13.707], [-5.167, -6.382, -12.471], [-1.284, -1.822, -12.356], [-6.355, -3.814, -12.136], [-8.037, -7.227, -12.162], [-7.15, -0.943, -12.094], [-4.127, -0.269, -12.026], [-6.07, -10.947, -11.926], [-2.034, -4.724, -11.945], [-10.598, -10.676, -11.711], [-4.414, -7.603, -9.893], [-8.648, -1.542, -9.683], [-4.255, -1.481, -9.657], [-8.622, -7.689, -9.69], [-6.481, -9.251, -9.726], [-2.215, -3.168, -9.744], [-10.879, -9.056, -9.646], [-6.453, -2.961, -9.621], [-4.332, -6.2, -7.633], [-6.442, -4.597, -7.575], [-2.172, -4.64, -7.57], [-10.823, -10.684, -7.555], [-6.471, -10.706, -7.545], [-8.61, -6.08, -7.553], [-4.326, -12.205, -7.535], [-8.637, -12.18, -7.518], [-8.647, -7.643, -5.405], [-4.324, -7.643, -5.405], [-4.324, -1.529, -5.405], [-8.647, -1.529, -5.405], [-6.486, -3.057, -5.405], [-2.162, -3.057, -5.405], [-6.486, -9.172, -5.405], [-10.809, -9.172, -5.405], [-6.486, -4.586, -3.243], [-2.162, -4.586, -3.243], [-6.486, -10.701, -3.243], [-10.809, -10.701, -3.243], [-8.647, -12.229, -3.243], [-4.324, -12.229, -3.243], [-4.324, -6.115, -3.243], [-8.647, -6.115, -3.243], [-4.324, -1.529, -1.081], [-8.647, -1.529, -1.081], [-4.324, -7.643, -1.081], [-8.647, -7.643, -1.081], [-6.486, -9.172, -1.081], [-10.809, -9.172, -1.081], [-2.162, -3.057, -1.081], [-6.486, -3.057, -1.081], [-6.486, -10.701, 1.081], [-10.809, -10.701, 1.081], [-2.162, -4.586, 1.081], [-6.486, -4.586, 1.081], [-4.324, -6.115, 1.081], [-8.647, -6.115, 1.081], [-4.324, -12.229, 1.081], [-8.647, -12.229, 1.081], [-4.324, -7.643, 3.243], [-8.647, -7.643, 3.243], [-8.647, -1.529, 3.243], [-4.324, -1.529, 3.243], [-2.162, -3.057, 3.243], [-6.486, -3.057, 3.243], [-10.809, -9.172, 3.243], [-6.486, -9.172, 3.243], [-2.162, -4.586, 5.405], [-6.486, -4.586, 5.405], [-10.809, -10.701, 5.405], [-6.486, -10.701, 5.405], [-4.324, -12.229, 5.405], [-8.647, -12.229, 5.405], [-8.647, -6.115, 5.405], [-4.324, -6.115, 5.405], [-2.116, -3.047, 7.536], [-10.827, -9.094, 7.537], [-6.465, -3.048, 7.563], [-4.363, -7.635, 7.564], [-4.288, -1.563, 7.552], [-8.639, -1.535, 7.538], [-8.608, -7.652, 7.58], [-6.477, -9.247, 7.643], [-8.606, -12.112, 9.553], [-10.868, -10.795, 9.561], [-2.166, -4.625, 9.658], [-8.566, -6.018, 9.641], [-4.518, -12.144, 9.622], [-4.31, -6.173, 9.812], [-6.393, -4.493, 9.782], [-6.571, -10.572, 9.925], [-4.283, -8.016, 11.702], [-8.846, -1.525, 11.735], [-9.714, -4.238, 11.998], [-10.792, -10.0, 12.022], [-6.507, -3.028, 12.049], [-8.471, -7.02, 12.206], [-4.314, -0.76, 12.333], [-6.78, -10.348, 13.509], [-6.622, -5.317, 13.757], [-10.928, -7.732, 13.685], [-6.786, -0.505, 13.726], [-2.422, -2.877, 13.846], [-9.635, -10.597, 14.091], [-5.29, -2.81, 14.2], [-0.797, -0.496, 14.119], [-9.605, -5.346, 14.186], [-5.369, -7.813, 14.083], [-3.926, -10.292, 14.613], [-8.126, -2.962, 14.845], [-3.79, -5.314, 14.822], [-8.186, -7.916, 14.932], [-3.716, -0.506, 15.041], [-6.033, -3.96, 16.37], [-10.477, -9.383, 16.119], [-6.198, -9.024, 16.282], [-1.407, -1.784, 16.353], [-3.84, -7.946, 16.14], [-10.239, -6.893, 16.379], [-8.223, -10.462, 16.307], [-8.089, -5.411, 16.363], [-1.717, -4.25, 16.403], [-7.935, -0.278, 16.302], [-3.699, -2.797, 16.402], [-5.949, -11.45, 16.221], [-5.856, -1.352, 16.441], [-5.882, -6.438, 16.289], [-3.84, -10.235, 17.843], [-8.125, -7.828, 17.894], [-3.808, -5.363, 17.862], [-8.083, -2.897, 17.901], [-3.725, -0.446, 17.965], [-0.856, -0.393, 18.45], [-9.662, -10.319, 18.359], [-5.241, -7.835, 18.425], [-9.589, -5.436, 18.534], [-5.215, -2.859, 18.544], [-6.632, -10.203, 19.056], [-11.007, -7.815, 19.05], [-6.674, -5.326, 19.096], [-2.334, -2.908, 19.112], [-6.648, -0.415, 19.073], [-4.469, -11.378, 20.626], [-8.798, -8.944, 20.342], [-4.481, -6.49, 20.449], [-8.818, -4.093, 20.586], [-4.462, -1.621, 20.781], [-10.993, -10.191, 20.666], [-6.68, -7.735, 20.653], [-2.363, -5.372, 20.741], [-6.682, -2.871, 20.66], [-2.352, -0.408, 20.577], [-4.48, -8.987, 20.692], [-8.79, -6.581, 20.892], [-4.456, -4.107, 20.748], [-8.798, -1.688, 20.551], [-8.784, -11.44, 20.531], [-6.651, -10.18, 22.183], [-10.981, -7.763, 22.225], [-6.638, -5.271, 22.23], [-2.361, -2.872, 22.22], [-6.653, -0.446, 22.148], [-0.9, -0.433, 22.742], [-9.477, -10.222, 22.719], [-5.196, -7.633, 22.798], [-9.555, -5.249, 22.92], [-5.236, -2.892, 22.874], [-3.754, -10.185, 23.33], [-8.09, -7.757, 23.385], [-3.739, -5.278, 23.491], [-8.246, -2.851, 23.166], [-3.758, -0.416, 23.372]]}}], "notes_on_the_results": {"notes": ["in its cell the two crystals have mixed, so the interface isn't abrupt: the barrier there is that of the mixed layer found, and not of the contact's own crystal and face, and the interface energy includes the heat of that reaction, as far as this thin cell and short search let it go", "the search could add or remove atoms at the chemical potentials given, as if from a reservoir, and the interface energy includes what that gained; had the two crystals been their only source, with pure elements left over, the same cells would give 0.76 J/m², or less if those elements reacted in turn", "the calculated gap is 0.2 to 0.4 eV narrower than the measured one"]}, "run_times": ["structure search with the learned potential PET-MAD (199 atoms): 1,967 s on 16 vCPUs (AMD EPYC).", "r²SCAN relaxation in our DFT code (199 atoms): 628 s on 60 vCPUs (Intel Xeon).", "r²SCAN single point in our DFT code (199 atoms): 798 s on 60 vCPUs (AMD EPYC)."]}